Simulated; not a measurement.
{"formula": "V6Mn5Fe", "space_group": "Immm", "property": "magnetocrystalline anisotropy and orbital moments", "method": {"name": "r²SCAN with spin–orbit coupling, in the projected form, by second variation, summed by tetrahedra, without the spins' canting", "program": "dft", "known_error": "On 20 ferromagnetic metals in our tests, given their measured structures and orders, it had the measured easy direction for 16 and the anisotropy constant within a factor of two for 10, but another order can reverse its sign. r²SCAN has no unique form for spins that can tilt. On 60 random magnets with small cells, in the DFT code but with smearing, older PAW data and coarser k-meshes, the spin–orbit part in its multicollinear form, which we trust less, differed from the projected form's by a median of 21%, and had the other sign for 6."}, "notes": ["In the calculated order, spins are opposed in all of the Fe–V2 pairs at 2.57 Å and in all of the Fe–V1 pairs at 2.58 Å. An element's sites are numbered as they come in the structure. The real crystal's pattern can be another.", "The anisotropy is for 0 K, and includes the dipolar energy. We haven't tested the orbital moments against measurements.", "The remaining notes are on the crystal's structure and ground state.", "r²SCAN puts the magnetic metals Cr, Fe and Co too low in energy beside many of their compounds, so one that has been made can seem unstable, most of all where that element is among its competing phases.", "r²SCAN can give a metal moments that are too large, or that the real one lacks, and can choose the wrong order.", "r²SCAN's large moments on V made several metals' volumes over 5% too large in our tests."], "values": {"anisotropy_constant_MJ_per_m3": 0.019, "anisotropy_energy_meV_per_magnetic_atom": 0.0015, "easy_axis": "c", "hard_axis": "b", "direction_is_clear_of_the_k_point_error": true, "spin_magnetisation_T": 0.14, "orbital_moments_μB": {"spins along c": {"V1": -0.028, "V2": -0.025, "Mn1": 0.011, "Mn2": 0.01, "Mn3": 0.01, "Fe": 0.041}, "spins along a": {"V1": -0.024, "V2": -0.026, "Mn1": 0.01, "Mn2": 0.01, "Mn3": 0.01, "Fe": 0.041}}}, "structure": {"cell": {"a": 4.221, "b": 5.961, "c": 12.664}, "sites": [["V", "4g", 0, 0.2517, 0], ["V", "8l", 0, 0.2491, 0.3341], ["Mn", "2b", 0, 0.5, 0.5], ["Mn", "4i", 0, 0, 0.1661], ["Mn", "4j", 0.5, 0, 0.3325], ["Fe", "2c", 0.5, 0.5, 0]], "relaxed_in": "r²SCAN", "starting_structure": "a calculated one from the Alexandria database"}, "ground_state": {"method": "r²SCAN", "program": "dft", "energy_above_hull_meV_per_atom": 3, "magnetic_order": "ferrimagnetic"}, "notes_on_the_results": {"notes": ["Spin–orbit coupling is added to the collinear state by second variation. In r²SCAN the spin moments within atomic spheres are V1 −1.95, V2 −1.99, Mn1 2.77, Mn2 2.79, Mn3 2.78, Fe 2.61 μB. The magnetic atoms are taken to be those of V1, V2, Mn1, Mn2, Mn3 and Fe.", "The easiest direction is c. Spins along a cost 0.0015 meV per magnetic atom more, and along b, the hardest, 0.0025. The barrier between the first two is K = 0.0186 MJ/m³, to within about 0.0082 from the k-points and how they are summed.", "In meV per magnetic atom, the energy along a less that along c is made of +0.0018 from spin–orbit coupling in second variation with smearing, −0.0003 from removing the smearing and +0.0000 from the dipolar fields between the atoms (without a sample's shape). Half the change in each element's spin–orbit energy is V +0.0007, Mn +0.0007, Fe +0.0005. That splits what two elements cause together equally between them, and would add up to the first part if second order were exact.", "Orbital moments are means over a site's atoms, projected on orthogonalised (Löwdin) atomic orbitals, in second variation, and positive where parallel to the atom's spin.", "The anisotropy field 2|K|/M would be 0.346 T and the hardness 1.13, but no field, magnetic hardness or energy product is given as a value where μ₀M is under 0.2 T.", "The dipolar part is summed over the spin density of the run without spin–orbit coupling. It leaves out each atom's field on itself, taking an atom to be all the points that lie nearest to it.", "In its projected form, r²SCAN sees the spin density only along the direction that is being tested, so a tilt of the spins away from that direction has no exchange field. Symmetry lets the spins cant when they lie along some of these directions. The projected form leaves out the energy of that canting, which can exceed the whole anisotropy, and reverse its sign.", "The finest k-mesh has 1,944 points. The directions' energies are summed on it by tetrahedra, which have no smearing but converge more slowly with the k-mesh. The density, the spin and orbital moments and the elements' shares have a Gaussian smearing of 0.1 eV. The PAW data and the cutoff, of 561 eV, are the defaults of the DFT code."]}, "run_times": {"this_property": ["r²SCAN single point (12 atoms, 243 k-points, spin-polarised): 38 s on 4 vCPUs (Intel Xeon).", "NumPy and SciPy, dipolar sum over the spin density: 38 s on 4 vCPUs (Intel Xeon).", "r²SCAN single point with force-theorem magnetic anisotropy, continued from the converged state (12 atoms, 243 k-points, 1,944-point k-mesh for the non-self-consistent bands, spin-polarised): 8.7 min on 4 vCPUs (Intel Xeon).", "Together these used 40 vCPU-minutes."]}}